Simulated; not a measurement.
{"formula": "Dy3Ir3Ga8", "space_group": "Immm", "property": "Bader charges", "method": {"name": "r²SCAN, with Bader's analysis of the density", "program": "our DFT code", "known_error": "In our tests on ten compounds of lanthanides with 4f in the core, our DFT code's charge on the lanthanide was 0.03 to 0.08 e higher than VASP's, and no other element's differed by more."}, "notes": ["Sites are numbered by element in the order of the structure's list, and are given only where an element's atoms differ by 0.05 e or more.", "A Bader charge is not an oxidation state: in a salt it's usually smaller, and in an alloy it also counts how the atoms share the space.", "Our own script averages the atoms' charges, and gives any maximum of the density on a bond between two like atoms of a non-metal or metalloid to those atoms.", "Electrons between the atoms, as in an electride, count as an atom's unless the density has a maximum there.", "The values leave out spin–orbit coupling.", "The remaining notes are on the crystal's structure and ground state.", "Dy is calculated as trivalent, with its 4f electrons held in the core, so their moment and levels are left out. Its PAW file is pslibrary's, regenerated with an added f projector that was set by agreement with VASP.", "The ground state's values with spin–orbit coupling are our DFT code's without it, plus the changes that VASP finds in r²SCAN, since our DFT code can't add it with our PAW files that hold 4f electrons in the core."], "values": {"mean_charges_e": {"Dy": 1.6, "Ir": -1.26, "Ga": -0.12}, "charges_of_unlike_sites_e": {"Ir1": -1.06, "Ir2": -1.36, "Ga1": 0.07, "Ga2": -0.32}, "mean_basin_volumes_Å3": {"Dy": 16.4, "Ir": 21.4, "Ga": 17.0}}, "structure": {"cell": {"a": 4.165, "b": 9.759, "c": 12.28}, "sites": [["Dy", "2a", 0, 0, 0], ["Dy", "4i", 0, 0, 0.3307], ["Ir", "2d", 0.5, 0, 0.5], ["Ir", "4h", 0, 0.222, 0.5], ["Ga", "8l", 0, 0.2843, 0.1231], ["Ga", "8l", 0, 0.3704, 0.3299]], "relaxed_in": "r²SCAN", "starting_structure": "a calculated one from the Materials Project"}, "ground_state": {"method": "r²SCAN", "program": "our DFT code", "energy_above_hull_meV_per_atom": 57, "magnetic_order_without_4f_moments": "none"}, "run_times": {"this_property": ["Our DFT code, r²SCAN single point with Bader charges (14 atoms, 375 k-points): 23 s on 16 vCPUs (AMD EPYC)."]}}